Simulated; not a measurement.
{"formula": "SrSc2F8", "space_group": "C2/m", "property": "relaxed structure and formation energy", "method": {"name": "r²SCAN", "program": "dft", "known_error": "On oxides and halides in our tests, it missed measured formation enthalpies by 0.07 eV per atom and volumes by 1% on average. Its competing phases and elements may have used any of our builds. Put on one zero, their energies agreed within 0.13 meV per atom in nine of ten, but about one magnetic run in fifty ended in another state."}, "notes": ["A learned potential took the relaxation's first steps, and DFT finished it. No distortion of lower symmetry was looked for, except any that an order of spins or orbitals brings, so the crystal may be unstable against one.", "The hull is built from a list of measured and predicted phases of these elements, in the same method. Most of those were relaxed by a learned potential and then loosely by DFT, which in a few left the potential's cell as it was.", "In our tests the cohesive energies of 22 transition metals missed by 0.4 eV per atom on average, and a compound carries its elements' errors in proportion.", "A label such as F1 counts that element's sites, in the structure's order.", "The formation energy is relative to fcc Sr (ferromagnetic in r²SCAN, unlike the real metal; the moments lower that metal by about 8 meV per Sr atom), hcp Sc (ferromagnetic in r²SCAN, unlike the real metal; the moments lower that metal by about 40 meV per Sc atom) and F₂ molecules.", "Our list of phases has no other structure of this formula, so none was compared.", "The gap of a halide in r²SCAN is typically 25 to 35% too narrow, by our tests."], "values": {"formation_energy_eV_per_atom": -4.251, "energy_above_hull_meV_per_atom": 13, "cohesive_energy_eV_per_atom": 5.79, "band_gap_eV": 6.25, "gap_is_direct": false, "least_direct_gap_eV": 6.34, "density_g_per_cm3": 4.31, "volume_Å3_per_atom": 11.54, "magnetic_order": "none", "dimensions_of_bonding": 3, "is_polar": false, "nearest_neighbours_Å": {"Sc–F": 2.11, "Sr–F": 2.54}, "neighbours": {"Sr": "12 F at 2.54 to 2.76 Å [SrF₁₂ cuboctahedron]", "Sc": "8 F (4 at 2.11, 2 at 2.13 and 2 at 2.18 Å)", "F1": "2 Sc at 2.11 Å (145° apart) and 1 Sr at 2.54 Å", "F2": "2 Sc at 2.11 Å (110° apart) and 1 Sr at 2.57 Å", "F3": "2 Sc at 2.13 and 2.18 Å (112° apart) and 2 Sr at 2.68 and 2.76 Å"}, "shortest_distances_of_other_pairs_Å": {"Sc–Sc": 3.45, "Sr–Sc": 3.75}, "lowest_mixture_of_other_formulas": [{"formula": "ScF3", "space_group": "Pm-3m", "share_of_atoms": 0.545, "formation_energy_eV_per_atom": -4.256, "structure_is_from": "the Materials Project"}, {"formula": "Sr2ScF7", "space_group": "P2_1/c", "share_of_atoms": 0.455, "formation_energy_eV_per_atom": -4.275, "structure_is_from": "the Materials Project"}], "energy_above_that_mixture_meV_per_atom": 13}, "structure": {"cell": {"a": 6.547, "b": 9.784, "c": 4.026, "beta": 100.07}, "sites": [["Sr", "2a", 0, 0, 0], ["Sc", "4h", 0, 0.3237, 0.5], ["F", "4g", 0, 0.2593, 0], ["F", "4i", 0.3928, 0, 0.2216], ["F", "8j", 0.1894, 0.1388, 0.5674]], "relaxed_in": "r²SCAN", "before_relaxation": {"source": "a calculated one from the Alexandria database", "space_group": "C2/m", "cell": {"a": 6.63, "b": 9.906, "c": 4.078, "beta": 99.75}, "sites": [["Sr", "2a", 0, 0, 0], ["Sc", "4h", 0, 0.3238, 0.5], ["F", "4g", 0, 0.2597, 0], ["F", "4i", 0.3927, 0, 0.2244], ["F", "8j", 0.189, 0.1394, 0.5673]]}}, "notes_on_the_results": {"notes": ["Through its 12 F, Sr shares faces with 2 Sr and 4 Sc, edges with 4 Sc, and corners with 4 Sc. Through its 8 F, Sc shares faces with 2 Sr, edges with 2 Sr and 3 Sc, and corners with 2 Sr and 2 Sc.", "No moments survive from a start with parallel spins.", "The band gap is indirect, from the zone-boundary point k = (0, 1, 0.5) to Γ. The least direct gap lies at a point near k = (0, 0.57, 0). Here k is in the reciprocal axes of the conventional cell."]}, "run_times": {"relaxation_and_ground_state": ["The learned potential PET-MAD, first guess at the structure, which DFT may not use (11 atoms): 16 s on 4 vCPUs (AMD EPYC).", "r²SCAN single point, 2 runs (11 atoms): 12 s (80 k-points, spin-polarised) and 14 s (324 k-points) on 4 vCPUs (AMD EPYC).", "r²SCAN relaxation (11 atoms, 80 k-points, 5 steps): 12 s on 4 vCPUs (AMD EPYC).", "r²SCAN single point with band energies (11 atoms, 80 k-points, bands at 165 k-points): 7 s on 16 vCPUs (AMD EPYC).", "r²SCAN single point with band energies, 2 runs (11 atoms, 80 k-points): 8 s (bands at 17 k-points) and 10 s (bands at 37 k-points) on 4 vCPUs (AMD EPYC).", "Together these used 6.7 vCPU-minutes."]}}